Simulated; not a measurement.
{"formula": "Ba3SeO6", "space_group": "R-3", "property": "spin–orbit splittings at the band edges", "method": {"name": "r²SCAN with spin–orbit coupling", "program": "dft", "known_error": "In our tests on 11 semiconductors with no atom heavier than tellurium, r²SCAN's split-off energies were typically 5% under the measured ones (in Carrier and Wei, arXiv:cond-mat/0403409), while its gaps are usually too narrow, and its spin splittings have had only one test against measurement (Sakano et al., arXiv:1205.3005)."}, "notes": ["The bands, and so the gap, were made self-consistent with spin–orbit coupling, with no atom moved.", "The crystal has an inversion, which with time reversal keeps every level twofold, so no band's spins are split.", "Coordinates of k are in the reciprocal axes of the conventional cell.", "The remaining notes are on the crystal's structure and ground state.", "The gap in r²SCAN is typically 20 to 30% too narrow, by our tests."], "structure": {"cell": {"a": 6.13, "c": 14.603}, "sites": [["Ba", "3a", 0, 0, 0], ["Ba", "6c", 0, 0, 0.2531], ["Se", "3b", 0, 0, 0.5], ["O", "18f", 0.0591, 0.4831, 0.2385]], "relaxed_in": "r²SCAN", "starting_structure": "a calculated one, made by putting other elements into a structure from the Materials Project or the Crystallography Open Database and relaxing it with the learned potential PET-OMat"}, "values": {"r²SCAN_gap_without_the_coupling_eV": 3.48, "r²SCAN_gap_with_the_coupling_eV": 3.48, "valence_top_at": "zone-boundary point k = (0, 0.5, 1)", "conduction_bottom_at": "zone-boundary point k = (0, 0.5, 1)", "valence_spin_splitting_meV": 0, "valence_spin_splitting_coefficient_α_eV_Å": 0, "conduction_spin_splitting_meV": 0, "conduction_spin_splitting_coefficient_α_eV_Å": 0}, "ground_state": {"method": "r²SCAN", "program": "dft", "energy_above_hull_meV_per_atom": 2, "magnetic_order": "none"}, "notes_on_the_results": {"notes": ["Without the coupling, neither edge is a threefold level that lies clear of the other bands, so no split-off energy is given."]}, "run_times": {"this_property": ["r²SCAN+SOC single point with band energies (10 atoms, 4×4×4 k-mesh, with a search for the band edges over many further k-points): 9 s on 16 vCPUs (AMD EPYC)."]}}